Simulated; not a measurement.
{"formula": "HfO2", "space_group": "Pca2_1", "property": "doping limits", "method": {"name": "r²SCAN supercells of the charged native defects, at one k-point, corrected for their size, and set against HSE06's band edges, with the energies of some that come near setting a limit from a larger supercell of 192 atoms", "program": "VASP 6.6.1, with our DFT code for the band edges and the permittivity, and pydefect 0.10.1 for the correction", "known_error": "Where two crystals' limits differed by 0.75 eV or more, the one with the lower value had reached the higher measured carrier density in 26 of 26 p-type pairs, mostly against three oxides, and 36 of 47 n-type ones, and in wide gaps the limits can be too hopeful by 0.7 eV or more."}, "notes": ["The limits are from vacancies of Hf and O; interstitial Hf and O; the antisites O on Hf and Hf on O. Net charges are in brackets, with any spin. With its electrons paired, each is taken at its usual charges, or, if it has none, at growing charges of both signs, up to one that is too great for it, and beyond 4 only as far as its ions' full charges lead. Unpaired electrons are tried where one of those states has a level for them. A listed state needn't be the defect's stable one anywhere in the gap, and at a high charge may include carriers that the host traps beside it. The supercell has 96 atoms, and its images lie 10.5 Å apart. There, at one mean-value k-point, away from Γ, VASP relaxed 60 defect structures with PBEsol, and then, with r²SCAN, each defect's best at each charge that it held. A relaxation stops, often at its first step in the second functional, once it is predicted to gain under 4 meV more in the first or 8 meV in the second, and that gain is counted. One that runs out of steps may have up to 50 meV left. The size correction (after Kumagai and Oba) uses a static permittivity of 19 to 24 by axis.", "A limit is the Fermi level at which the first of these native defects costs nothing, and says nothing of whether a dopant dissolves or is shallow.", "The remaining notes are on the crystal's structure and ground state.", "The gap in r²SCAN is typically 20 to 30% too narrow, by our tests."], "structure": {"cell": {"a": 5.247, "b": 5.031, "c": 5.06}, "sites": [["Hf", "4a", 0.0325, 0.233, 0], ["O", "4a", 0.133, 0.43, 0.3602], ["O", "4a", 0.2321, 0.9611, 0.7499]], "relaxed_in": "r²SCAN", "starting_structure": "a calculated one from the Materials Project"}, "values": {"host_band_gap_eV": 6.08, "p_type_limit_above_valence_band_eV": 0.96, "n_type_limit_below_conduction_band_eV": 0.37, "growth_for_these_limits": "the best for each doping"}, "ground_state": {"method": "r²SCAN", "program": "our DFT code", "energy_above_hull_meV_per_atom": 20, "magnetic_order": "none"}, "notes_on_the_results": {"notes": ["Aligned by the mean electrostatic potential, HSE06's valence-band top lies 0.71 eV below r²SCAN's, and its conduction-band bottom 0.47 eV above r²SCAN's, whose gap is 4.90 eV with the supercell's settings. These values leave out spin–orbit coupling, which narrows the ground state's gap by 0.05 eV. HSE06 can make a gap this wide too narrow, and both limits too hopeful. In our tests the limits were up to 0.7 eV too hopeful in main-group oxides and nitrides, and the gaps fell shortest in salts, while those of titanates and a tantalate were about right. The chemical potentials are bounded by the crystal's competing phases, calculated in our DFT code with r²SCAN at 0 K, and by O₂ at 1000 K and 1 bar, with free energies from CODATA and the NIST-JANAF tables. Any lower form of its own formula is ignored.", "With r²SCAN, VASP also relaxed the defects that come within 0.2 eV of setting a limit in a larger supercell, of 192 atoms whose images lie 14.3 Å apart, and corrected them likewise. That changed their energies by −0.02 eV for the O vacancy (2+), +0.11 eV for the Hf vacancy (4−), +0.05 eV for interstitial O (3−, spin 1/2) and +0.01 eV for interstitial O (2−). The results include those changes, while the structures and the other defects' energies are the first cell's. The first cell alone gave a p-type limit of 0.95 eV and an n-type limit of 0.40 eV. In our tests, doubling the cell once more moved such defects' pinning levels by 0.03 eV on average, either way, and by 0.16 at most.", "p-type limit: 0.96 eV, counted from the valence-band top into the gap. With the Fermi level there, the O vacancy (2+) costs nothing. This is in the growth that favours p-type doping most, with chemical potentials, counted from the elements at 0 K, of −9.14 eV for Hf and −1.10 eV for O, in equilibrium with O₂ gas at 1000 K and 1 bar.", "In that growth, with the Fermi level at the valence-band top, the formation energies, in the order in which the donors would pin it, are −1.93 eV for the O vacancy (2+), −3.26 eV for Hf on O (6+), −1.34 eV for interstitial Hf (4+), 0.41 eV for Hf on O (5+, spin 1/2), 2.63 eV for interstitial Hf (3+, spin 1/2), 4.10 eV for Hf on O (4+), 1.66 eV for the O vacancy (+, spin 1/2), 7.59 eV for Hf on O (3+, spin 1/2), 11.29 eV for Hf on O (2+), 7.45 eV for O on Hf (+, spin 3/2) and 15.23 eV for Hf on O (+, spin 1/2). Around the O vacancy (2+), its 3 nearest Hf (at first 2.03 to 2.14 Å away) move about 0.25 Å outwards.", "n-type limit: 0.37 eV, counted from the conduction-band bottom into the gap. With the Fermi level there, the Hf vacancy (4−) costs nothing. This is in the growth that favours n-type doping most, with chemical potentials, counted from the elements at 0 K, of −0.07 eV for Hf and −5.64 eV for O, in equilibrium with solid Hf₆O (structure by analogy). The limit depends on how stable solid Hf₆O really is, for which only a predicted structure was used.", "In that growth, with the Fermi level at the conduction-band bottom, the formation energies, in the order in which the acceptors would pin it, are −1.49 eV for the Hf vacancy (4−), −0.78 eV for interstitial O (3−, spin 1/2), −0.40 eV for interstitial O (2−), −0.77 eV for O on Hf (6−), −0.81 eV for O on Hf (7−, spin 1/2), 2.37 eV for O on Hf (5−, spin 1/2), 3.59 eV for Hf on O (5−, spin 1/2), 3.58 eV for Hf on O (4−), 2.78 eV for the Hf vacancy (3−, spin 1/2), 5.50 eV for O on Hf (4−), 4.29 eV for Hf on O (3−, spin 1/2), 4.97 eV for Hf on O (2−), 9.02 eV for O on Hf (3−, spin 1/2), 3.87 eV for interstitial O (−, spin 1/2), 5.83 eV for Hf on O (−, spin 1/2), 12.61 eV for O on Hf (2−) and 17.09 eV for O on Hf (−, spin 1/2). Around the Hf vacancy (4−), its 7 nearest O (at first 2.03 to 2.24 Å away) move about 0.2 Å outwards.", "O on Hf (2+) is left out, since it doesn't hold that charge here, and takes electrons from the valence band or from distant atoms. Whether a defect holds a charge was tested only in PBEsol or r²SCAN, so a state that is left out might be held with the Fermi level between r²SCAN's band edge and HSE06's.", "The remaining notes are on the crystal's structure and ground state.", "The crystal lies 20 meV per atom above another structure of this formula, a measured one (COD 1528988) in space group P2_1/c."]}, "run_times": {"this_property": ["Our DFT code, r²SCAN single point (12 atoms, 96 k-points): 13 s on 4 vCPUs (AMD EPYC).", "Our DFT code, HSE06 single point with band energies (12 atoms, 36 k-points, bands at 10 k-points): 60 s on 16 vCPUs (AMD EPYC).", "Our DFT code, r²SCAN single point with band energies (12 atoms, 128 k-points, bands at 4 k-points): 17 s on 4 vCPUs (AMD EPYC).", "Our DFT code, r²SCAN DFPT Γ-point phonons, permittivity and Born charges with their ground state (12 atoms, 96 k-points, further k-points of its own for the field's response): 32 s on 16 vCPUs (AMD EPYC).", "pydefect, finite-size charge corrections, 93 runs: 1 to 3 s each on 4 vCPUs, summing to 3.2 min.", "Its runs, timed or not, include those on the perfect crystal, and any on an element, but not those behind its hull of competing phases."]}}